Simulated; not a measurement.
{"formula": "Sr2CoNpO6", "space_group": "P2_1/c", "property": "magnetic ground state among collinear orders", "method": {"name": "r²SCAN+U (U = 2.3 eV on Co and 1 eV on Np)", "program": "dft", "known_error": "On oxides and halides with a U in our tests, it told rightly whether a magnet has a net moment or is an antiferromagnet in 158 of 184, missed measured ordered moments by 0.3 μB on average, and gave an order to 10 of 11 that really have none."}, "notes": ["The moments are spins alone, and a site's is that within a sphere whose radius is about 0.4 of its atom's shortest bond.", "A label such as O1 counts that element's sites, in the structure's order.", "The values with spin–orbit coupling rest on a further run, with no atom moved and the spins started along c. All the others leave it out. A small change in an actinide's spin doesn't show that the coupling matters little.", "The moments on neptunium are the spins alone, without the orbital moment, which opposes the spin and is usually as large or larger. The real moments on neptunium, and their order, may be quite different, or they may vanish.", "In our tests on oxides, the gap in r²SCAN with a U missed measured ones by 0.5 eV on average, and was about as often too wide as too narrow.", "With spin–orbit coupling a gap in r²SCAN+U is usually too narrow, so it needn't be nearer the real one than the gap without."], "caution": "Some of these results are doubtful; see the notes after them.", "values": {"magnetic_order": "ferromagnetic", "kind_of_order_is_decided_in_this_method": true, "net_moment_μB_per_formula_unit": 4.0, "magnetisation_T": 0.34, "site_moments_μB": {"Co": 2.57, "Np": 1.18, "O1": -0.03, "O2": -0.03, "O3": -0.03}, "with_spin_orbit": {"sizes_of_spin_moments_μB": {"Co": 2.57, "Np": 1.1}, "net_spin_moment_μB_per_formula_unit": 3.95}, "without_it_on_the_same_k_points": {"sizes_of_spin_moments_μB": {"Co": 2.57, "Np": 1.18}, "net_spin_moment_μB_per_formula_unit": 4.0}, "list_of_orders": [{"order": "parallel spins", "energy_meV_per_magnetic_atom": 0}, {"order": "spins opposed in half of the Co–Np pairs at 4.07 Å, none at 4.09 Å and 2/5 of the Co–Co pairs at 5.77 Å", "energy_meV_per_magnetic_atom": 12.4}, {"order": "spins opposed in all of the Co–Np pairs at 4.07 Å, none at 4.09 Å and 4/5 of the Co–Co pairs at 5.77 Å", "energy_meV_per_magnetic_atom": 22}]}, "structure": {"cell": {"a": 5.766, "b": 5.796, "c": 9.971, "beta": 125.23}, "sites": [["Sr", "4e", 0.2422, 0.0333, 0.7489], ["Co", "2a", 0, 0, 0], ["Np", "2d", 0.5, 0, 0.5], ["O", "4e", 0.1823, 0.2135, 0.4648], ["O", "4e", 0.2491, 0.7176, 0.4614], ["O", "4e", 0.3222, 0.017, 0.2518]], "relaxed_in": "r²SCAN+U (U = 2.3 eV on Co and 1 eV on Np)", "starting_structure": "a calculated one from the Alexandria database"}, "ground_state": {"method": "r²SCAN+U", "program": "dft", "energy_above_hull_meV_per_atom": 0}, "notes_on_the_results": {"notes": ["By their coarse meshes of k-points, the list's energies can be several meV off.", "The pairs that O bridges at over 140° are Co–O–Np at 4.07 Å (157°) and 4.09 Å (157 to 158°).", "This is the lowest state found from 18 collinear starts. The list's distances and energies, per Co or Np atom, are from rougher runs with fewer k-points, on the structure relaxed from parallel spins. With the two compared states relaxed and with the full k-points, the best other state of short period (spins opposed in all of the Co–Np pairs at 4.07 Å, none at 4.09 Å and 4/5 of Co–Co at 5.77 Å) lies 22 meV per Co or Np atom higher. An order that turns over less often, as with two layers up and two down, or unevenly, as with one spin in four, lies closer to parallel spins, at +12.4 meV per Co or Np atom with the full k-points, but isn't counted as the best other state. The list leaves out further states, from +26 up.", "The electrons with a U may settle in several states, and this is the lowest that a search found in this cell."]}}